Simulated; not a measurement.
{"formula": "Li2BeSiO4", "space_group": "C222_1", "property": "lattice thermal conductivity", "of": {"temperature_K": 300}, "method": {"name": "the phonons' Boltzmann equation with three-phonon, four-phonon and isotope scattering, and wave-like tunnelling between branches, on forces from r²SCAN", "program": "The DFT code, phono3py 4.13 and FourPhonon 1.3, with our own scripts for the force constants", "known_error": "In our test of r²SCAN near 300 K on 44 crystals that are bonded in three dimensions, it lay typically 13% above single crystals' measured values and 50% above polycrystals', and one in ten was off by a factor of 2."}, "notes": ["The conductivity is a mean over directions, for the perfect lattice as it is at 0 K, whether or not that survives to this temperature.", "The force constants were fitted to the forces in 86 randomly displaced supercells, with Born charges found by perturbation theory with r²SCAN.", "The strongest bonds set the cubic forces' share, which says little of a loosely held atom.", "The carriers' medians are weighted by the heat that each mode carries, and that of the free path needn't be the product of the other two. These medians follow whichever modes still carry the heat, so more scattering can raise them.", "Branches are counted from the lowest at each wavevector.", "The phonons' mesh has 350 wavevectors, and a listed mode's share of the heat is that of all its equivalent wavevectors together. The modes nearest Γ also stand for the longer waves that the mesh misses, so their shares, and those of the lowest frequencies, depend on the mesh.", "Tunnelling between branches is in the conductivity, and is left out of the shares of the heat and of the medians.", "The crystal is taken as perfectly ordered, and any mixing of its elements on one kind of site, as in a solid solution, would usually lower the conductivity, and greatly if their masses differ widely.", "An element's sites are numbered in the order in which the structure lists them.", "Wavevectors q are in the reciprocal axes of the conventional cell.", "The remaining notes are on the crystal's structure and ground state.", "A real form can lie above another if it is made at high pressure or temperature. DFT can also misrank two forms, as r²SCAN puts rutile above anatase, and hcp Co above bcc.", "The gap in r²SCAN is typically 20 to 30% too narrow, by our tests."], "values": {"conductivity_W_per_m_K": 15, "conductivity_by_axis_W_per_m_K": {"a": 13, "b": 14, "c": 19}, "isotopically_pure_conductivity_W_per_m_K": 16, "conductivity_in_100_nm_grains_W_per_m_K": 8.5, "conductivity_by_axis_within_one_100_nm_grain_W_per_m_K": {"a": 7.3, "b": 7.6, "c": 11}, "frequency_below_which_heat_is_carried_in_100_nm_grains_cm-1": {"50%": 118, "90%": 322}, "percent_of_heat_by_the_lowest_three_branches_in_100_nm_grains": 74, "lattice_thermal_diffusivity_mm2_per_s": 5.5, "isochoric_heat_capacity_MJ_per_m3_K": 2.83, "heat_carriers": {"median_free_path_nm": 80, "median_speed_km_per_s": 5.0, "median_lifetime_ps": 13, "percent_of_heat_capacity_that_carries_half_the_heat": 0.63}, "frequency_below_which_heat_is_carried_cm-1": {"50%": 90, "90%": 213}, "percent_of_heat_by_frequency_cm-1": {"0 to 50": 12, "50 to 100": 43, "100 to 150": 26, "150 to 200": 9, "200 to 250": 3, "250 to 300": 1, "300 to 350": 2, "over 350": 4}, "percent_of_heat_by_branch": {"1": 29, "2": 38, "3": 19, "4": 3, "5": 2, "6": 1, "7 to 48": 8}, "modes_that_carry_the_most_heat": [{"branch": 2, "at": "q = (0, 0, 1/7)", "equivalent_wavevectors": 2, "frequency_cm-1": 47, "speed_km_per_s": 6.0, "lifetime_ps": 92, "percent_of_heat": 5.3}, {"branch": 2, "at": "q = (1/5, 1/5, 0)", "equivalent_wavevectors": 4, "frequency_cm-1": 78, "speed_km_per_s": 5.4, "lifetime_ps": 38, "percent_of_heat": 4.0}, {"branch": 2, "at": "q = (0, 1/5, 0)", "equivalent_wavevectors": 2, "frequency_cm-1": 55, "speed_km_per_s": 5.5, "lifetime_ps": 58, "percent_of_heat": 4.0}, {"branch": 1, "at": "q = (0, 0, 1/7)", "equivalent_wavevectors": 2, "frequency_cm-1": 45, "speed_km_per_s": 5.8, "lifetime_ps": 73, "percent_of_heat": 4.0}, {"branch": 2, "at": "q = (1/5, 0, 0)", "equivalent_wavevectors": 2, "frequency_cm-1": 56, "speed_km_per_s": 5.5, "lifetime_ps": 51, "percent_of_heat": 3.5}, {"branch": 2, "at": "q = (1/5, 1/5, 1/7)", "equivalent_wavevectors": 8, "frequency_cm-1": 85, "speed_km_per_s": 5.1, "lifetime_ps": 20, "percent_of_heat": 3.3}, {"branch": 1, "at": "q = (0, 1/5, 1/7)", "equivalent_wavevectors": 4, "frequency_cm-1": 59, "speed_km_per_s": 4.7, "lifetime_ps": 41, "percent_of_heat": 3.2}, {"branch": 3, "at": "q = (1/5, 0, 0)", "equivalent_wavevectors": 2, "frequency_cm-1": 82, "speed_km_per_s": 8.2, "lifetime_ps": 18, "percent_of_heat": 2.7}], "heat_capacity_weighted_anharmonic_linewidth_percent_of_frequency": 1.8, "cubic_forces_at_classical_thermal_displacements_percent_of_harmonic": 15, "four_phonon_percent_of_heat_carrying_phonons_scattering": 5, "tunnelling_percent_of_conductivity": 4}, "structure": {"cell": {"a": 6.842, "b": 6.903, "c": 6.091}, "sites": [["Li", "4a", 0.1819, 0, 0], ["Li", "4b", 0, 0.3035, 0.25], ["Be", "4a", 0.8193, 0, 0], ["Si", "4b", 0, 0.68, 0.25], ["O", "8c", 0.0307, 0.1861, 0.5332], ["O", "8c", 0.1868, 0.466, 0.7808]], "relaxed_in": "r²SCAN", "starting_structure": "a calculated one from the Materials Project"}, "ground_state": {"method": "r²SCAN", "program": "dft", "energy_above_hull_meV_per_atom": 7, "magnetic_order": "none"}, "notes_on_the_results": {"notes": ["The conductivity would be 5% higher without four-phonon scattering, and unchanged in the relaxation-time approximation.", "Our own correction for the longest sound waves, which phono3py's mesh samples poorly, gives 19% of the conductivity.", "The grains' walls are taken to scatter every phonon. The conductivity in grains includes 0.64 W/(m K) of tunnelling, which was calculated again with the walls' scattering added to the modes' widths. The values by axis within one grain include tunnelling.", "Tunnelling isn't calculated again for the mean values without four-phonon scattering and with one isotope of each element, but is held at 0.63 W/(m K).", "By the fitted force constants, the lowest optical mode at Γ is 138 cm⁻¹, with 70% of its kinetic energy on O (37% on O1 and 33% on O2), 16% on Li and 10% on Si; and the lowest mode of the waves that double the cell, at q = (1/2, 1/2, 0), is 130 cm⁻¹, with 59% of its kinetic energy on O (36% on O2 and 23% on O1), 21% on Si and 17% on Li (10% on Li2). A mode can be low because its atoms are heavy, so these shares needn't show which atom is held most loosely.", "A separate calculation of its harmonic spectrum, by frozen waves, found no imaginary mode at its own wavevectors.", "The remaining notes are on the crystal's structure and ground state.", "The crystal lies 7 meV per atom above another structure of this formula, one from the Materials Project in space group Pc."]}, "run_times": {"this_property": ["Drawing of randomly displaced supercells: 2 s on 4 vCPUs (AMD EPYC).", "r²SCAN single point, 54 runs: from 4 s (48 atoms, 18 k-points) to 10 s (80 atoms, 2×2×2 k-mesh) on 16 vCPUs (AMD EPYC), summing to 6.4 min.", "r²SCAN single point, 36 runs: from 7 s (48 atoms, 2×2×2 k-mesh) to 17 s (80 atoms, 4 k-points) on 4 vCPUs (AMD EPYC), summing to 6.9 min.", "r²SCAN DFPT permittivity and Born charges with their ground state (16 atoms, 72 k-points, further k-points of its own for the field's response): 9 s on 16 vCPUs (AMD EPYC).", "phono3py and FourPhonon, phonon Boltzmann transport with three-phonon scattering and randomly sampled four-phonon processes, after a fit of force constants to given forces (16 atoms, 350 three-phonon q-points): 6.5 min on 16 vCPUs (AMD EPYC).", "Together these used 3.9 vCPU-hours."]}}